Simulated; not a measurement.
{"material": "amorphous Sn₆₉W₁₇Ga₁₄ oxide", "family": "amorphous oxide semiconductors", "design": {"base": "Sn", "second": "W", "second_percent": 17, "third": "Ga", "third_percent": 14, "fourth": null, "fourth_percent": 0}, "nominal_atomic_percent": {"Ga": 4.52, "O": 67.74, "Sn": 22.26, "W": 5.48}, "method": "One cell of this glass, which learned potentials quenched from the melt and DFT then relaxed. One cell's values scatter about the glass's. Springs kept the hot anions from pairing. So fast a quench leaves more disorder than a real glass has, and the composition may really crystallise or unmix. VASP then calculated the cells in r²SCAN+rVV10 at one k-point, without spin. A cell counts as relaxed if no force is over 0.15 eV/Å. A learned potential proposes how the ions follow a strain or a field, and directions in which it slides are pinned. That can leave one cell's modulus a fifth too high. The moduli are Voigt's averages, an upper bound. Neighbours are counted within 1.32 times the cation's usual distance to its three nearest anions, and their means are over the cations. The mean bond length averages each kind of bond's median. The formation energy is from the elements' crystals and molecules, whose runs had their own cutoff and k-meshes, with no correction. The electrons' responses are plain r²SCAN's. ε∞ is from our DFT code, by perturbation theory on a 3×3×3 mesh, with the cells as VASP had relaxed them. The ions' part of κ is VASP's, with Born charges from a finite field at one k-point. The spectrum is VASP's, of independent electrons on a 3×3×3 mesh, with the empty bands raised by HSE06's shift. Tauc's line is fitted where α is 30,000 to 200,000 per cm, and no gap is given where it ends well below the cells' lowest transitions. The index is at 633 nm, from our DFT code's ε∞, with that spectrum's dispersion.", "check_against_measurements": {"summary": "Against measurements on dense films and bulk glasses of oxides and oxynitrides, this method's mean error, and its root-mean-square error in a change, were: density 1% low and 5% (45 cases); Young's modulus 18% low and 21% (29 cases); index 1% high and 3% (34 cases); dielectric constant κ 3% low and 37% (76 cases); Tauc gap 13% low and 23% (31 cases, and 1 with no value). Over amorphous materials of all sorts, they were 1% high and 2% for 50 bond lengths, and 1% high and 13% for 53 coordination numbers. No formation energy or thermal conductivity was compared. Those cases had ε∞ from VASP's finite field at one k-point, so the index and κ with our DFT code's ε∞ haven't been compared with measurements.", "properties": {"density": {"bar": "met", "least_change_taken_as_resolved": "12%"}, "Young's modulus": {"bar": "missed, with an error in a change of 21% (23% among films), against a bar of 11% and 64% for predicting no change", "least_change_taken_as_resolved": "26%"}, "refractive index": {"bar": "missed, with an error in a change of 4.1% among films, against a bar of 3.5% and 19% for predicting no change", "least_change_taken_as_resolved": "7%"}, "dielectric constant κ": {"bar": "missed, with an error in a change of 37% (45% among films), against a bar of 15% and 90% for predicting no change", "least_change_taken_as_resolved": "57%"}, "mean bond length": {"bar": "missed, with an error in a change of 2.7% among films, against a bar of 2% and 22% for predicting no change", "least_change_taken_as_resolved": "4%"}, "mean coordination number": {"bar": "missed, with an error in a change of 13% (15% among films), against a bar of 10% and 69% for predicting no change", "least_change_taken_as_resolved": "17%"}}}, "atoms_in_the_cell": {"Ga": 4, "O": 68, "Sn": 22, "W": 6}, "density_g_per_cm3": 6.505, "youngs_modulus_gpa": 113.791, "mean_coordination": 5.75, "mean_bond_length_angstrom": 2.017, "formation_energy_ev_per_atom": -1.851, "static_dielectric_constant": 16.56, "refractive_index": 2.09, "tauc_gap_ev": 3.414, "bulk_modulus_gpa": 84.247, "shear_modulus_gpa": 44.628, "electronic_dielectric_constant": 4.178, "hse06_gap_between_levels_at_gamma_ev": 3.258, "failures": [], "structure_from_the_learned_potential": {"cubic_cell_side_angstrom": 10.99, "positions_angstrom": {"Ga": [[8.039, 2.327, 9.944], [8.827, 4.854, 7.589], [0.075, 6.441, 5.599], [9.084, 4.433, 4.497]], "O": [[5.031, 2.852, 3.705], [3.433, 5.792, 8.205], [4.599, 2.376, 6.386], [7.375, 4.513, 0.424], [6.954, 5.065, 8.024], [1.365, 7.939, 8.087], [5.158, 9.531, 10.925], [8.164, 3.228, 6.665], [0.966, 10.487, 7.384], [2.881, 9.067, 6.091], [1.083, 5.85, 9.8], [8.786, 9.18, 4.849], [10.337, 4.977, 1.114], [6.922, 7.84, 7.383], [5.068, 3.482, 1.24], [3.914, 3.633, 9.55], [8.297, 5.601, 5.747], [5.217, 7.051, 1.595], [10.094, 7.738, 6.516], [10.607, 4.925, 6.691], [1.662, 4.898, 2.318], [2.522, 2.316, 2.19], [1.675, 3.664, 8.034], [4.624, 7.19, 5.905], [0.435, 1.26, 9.791], [4.195, 10.759, 7.486], [8.399, 3.204, 3.221], [4.325, 8.137, 8.615], [0.888, 8.474, 4.658], [6.123, 10.327, 5.29], [6.776, 7.55, 4.318], [2.975, 8.204, 0.553], [8.921, 0.089, 2.358], [0.602, 10.248, 1.071], [10.783, 2.347, 1.869], [10.403, 3.067, 4.697], [1.895, 6.259, 5.638], [3.393, 8.17, 3.465], [3.576, 5.715, 0.121], [3.82, 0.577, 4.737], [6.595, 5.187, 3.077], [9.126, 3.746, 9.353], [6.604, 1.202, 7.029], [8.449, 0.939, 4.803], [0.171, 0.009, 4.179], [2.191, 3.277, 5.088], [6.765, 9.227, 2.338], [10.223, 5.898, 3.97], [5.814, 6.246, 9.787], [8.267, 6.812, 1.791], [7.419, 1.732, 0.596], [3.737, 5.746, 3.797], [10.051, 8.664, 2.549], [9.421, 10.443, 7.084], [8.884, 1.032, 8.872], [4.543, 0.732, 0.91], [8.025, 9.988, 10.87], [2.794, 10.544, 2.43], [1.29, 7.436, 2.27], [10.442, 9.63, 9.57], [6.344, 2.825, 9.296], [5.169, 4.791, 6.321], [6.282, 0.851, 2.774], [10.091, 7.554, 0.141], [9.345, 6.305, 8.903], [2.445, 10.441, 9.688], [1.615, 3.517, 10.799], [10.636, 1.736, 7.105]], "Sn": [[9.861, 1.521, 3.447], [2.76, 9.359, 8.088], [1.042, 9.49, 2.881], [9.696, 9.668, 0.805], [6.174, 3.302, 7.33], [4.61, 7.618, 10.556], [3.065, 6.509, 1.985], [10.678, 9.67, 5.746], [8.103, 7.612, 5.894], [6.718, 3.065, 2.191], [10.951, 7.51, 9.313], [10.428, 6.727, 2.11], [3.195, 10.231, 0.463], [9.04, 5.283, 10.64], [5.457, 6.52, 7.672], [3.97, 4.061, 4.896], [7.531, 10.372, 3.791], [5.496, 4.338, 10.528], [8.614, 1.272, 6.772], [6.498, 10.778, 0.889], [4.114, 1.211, 2.837], [0.678, 3.246, 6.318]], "W": [[2.449, 4.732, 9.236], [3.092, 7.568, 5.123], [4.997, 0.513, 6.123], [6.709, 6.899, 2.658], [1.259, 3.365, 1.511], [10.716, 0.222, 8.65]]}}, "structure_relaxed_by_dft": {"cubic_cell_side_angstrom": 10.906, "positions_angstrom": {"Ga": [[8.083, 2.356, 9.976], [8.739, 4.77, 7.545], [0.096, 6.425, 5.561], [8.996, 4.358, 4.568]], "O": [[5.027, 2.871, 3.462], [3.277, 5.881, 8.124], [4.701, 2.312, 6.112], [7.745, 4.308, 0.192], [6.766, 4.903, 8.168], [1.429, 7.861, 8.119], [5.047, 9.555, 10.873], [8.049, 3.177, 6.555], [0.966, 10.436, 7.314], [2.851, 9.045, 6.024], [0.665, 5.616, 9.573], [8.77, 9.036, 4.839], [10.435, 4.827, 1.238], [6.853, 7.755, 7.424], [5.159, 3.911, 1.007], [4.049, 3.791, 9.349], [8.161, 5.539, 5.822], [5.094, 6.95, 1.541], [10.051, 7.683, 6.633], [10.524, 4.871, 6.606], [1.766, 4.833, 2.437], [2.458, 2.272, 2.281], [1.74, 3.605, 8.038], [4.614, 7.18, 5.861], [0.347, 1.333, 9.85], [4.141, 10.759, 7.503], [8.305, 3.173, 3.242], [4.263, 8.172, 8.554], [0.839, 8.336, 4.657], [6.081, 10.048, 5.295], [6.752, 7.433, 4.34], [2.859, 8.279, 0.577], [8.806, 0.047, 2.33], [0.59, 10.177, 1.056], [10.69, 2.268, 1.837], [10.351, 3.0, 4.693], [1.914, 6.183, 5.601], [3.338, 8.152, 3.417], [3.176, 5.855, 10.873], [3.794, 0.499, 4.713], [6.534, 5.178, 3.078], [9.27, 3.608, 9.09], [6.56, 1.068, 6.994], [8.362, 0.859, 4.782], [0.158, 10.888, 4.145], [2.245, 3.235, 5.072], [6.781, 8.946, 2.292], [10.056, 5.879, 3.997], [5.719, 6.353, 9.747], [8.189, 6.677, 1.778], [7.308, 1.765, 0.701], [3.775, 5.769, 3.773], [9.931, 8.596, 2.509], [9.342, 10.332, 7.083], [8.838, 1.002, 8.865], [4.432, 0.895, 0.855], [7.914, 9.94, 10.774], [2.748, 10.478, 2.436], [1.23, 7.342, 2.272], [10.334, 9.562, 9.501], [6.392, 2.595, 9.189], [5.105, 4.755, 6.32], [6.087, 0.505, 2.809], [10.037, 7.408, 0.08], [9.088, 6.264, 8.766], [2.319, 10.497, 9.577], [1.711, 3.514, 10.79], [10.565, 1.721, 7.089]], "Sn": [[9.734, 1.501, 3.41], [2.701, 9.362, 8.02], [1.025, 9.386, 2.859], [9.607, 9.559, 0.747], [6.087, 3.191, 7.259], [4.463, 7.656, 10.496], [3.014, 6.472, 1.959], [10.625, 9.621, 5.737], [8.033, 7.547, 5.94], [6.69, 3.348, 2.084], [10.7, 7.488, 9.02], [10.275, 6.653, 2.118], [3.055, 10.298, 0.445], [9.56, 5.107, 10.386], [5.327, 6.51, 7.652], [4.008, 4.046, 4.785], [7.475, 10.174, 3.757], [5.848, 4.367, 10.144], [8.546, 1.228, 6.741], [6.4, 10.765, 0.862], [4.074, 1.155, 2.832], [0.743, 3.228, 6.317]], "W": [[2.475, 4.761, 9.245], [3.069, 7.524, 5.076], [4.997, 0.388, 6.069], [6.637, 6.944, 2.622], [1.238, 3.363, 1.571], [10.654, 0.292, 8.64]]}}, "run_times": ["r²SCAN response to a field in our DFT code, 4 runs (96 to 101 atoms): 29 to 34 s each on one H100."]}